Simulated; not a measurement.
{"step": "Al(N(CH3)2)2* + RuCl4* → Al(N(CH3)2)2Cl* + RuCl3*", "face": "RuAl(110)", "about": "Part of a network of reactions for the thermal atomic layer deposition of RuAl on itself. The slab was cut from the crystal at rev-vdW-DF2's lattice (a = 2.993 Å), and is 6.3 Å thick, with its lowest 50% of atoms held and Al and Ru outermost. In rev-vdW-DF2 its surface energy is 42% above that of the lowest face that was tried, (100), at chemical potentials midway between those of the film's equilibria with its two neighbouring solids. In rev-vdW-DF2's tests of this slab with Cl, CO and an adatom, a finer k-mesh than the energies' moved an energy of adsorption by up to 0.007 eV (0.4%), a wider cell (where the site was the same) by 0.01 eV (0.6%), and more held layers by 0.05 eV (2.7%), where the percentages are of those energies' mean size. The clean slab has no moment in rev-vdW-DF2, but r²SCAN+rVV10 has a magnetic state that is 1 meV an atom lower, which isn't used.", "method": "Plane-wave PAW DFT in our DFT code. rev-vdW-DF2 made the structures and vibrations, from starts that learned potentials proposed, and r²SCAN+rVV10, optB88-vdW and RPBE are single points on those structures. optB88-vdW is close kin to rev-vdW-DF2, so their agreement shows little, and RPBE has no dispersion, so it binds large fragments too weakly. A star marks what is adsorbed. Each fragment is alone in its cell on a clean face, where a film that grows is crowded and rough. Energies are electronic, with no zero-point energy unless they say so. The slab is Al56Ru56, with its lowest 56 atoms held, in a cell of 1.77 nm² by 25 Å, with a dipole correction. Its k-mesh is 2×2 shifted for structures and 3×3 shifted for energies, which are extrapolated from a Gaussian smearing of 0.2 eV. Each energy had a search for lower electronic states. rev-vdW-DF2's also tested for a magnet, and the other methods have spin only where it found one. Wavenumbers are with the slab held still, so by the reduced mass the stretch of a bond to one of its atoms is too low, by up to about half where that atom is much the lighter. Reactants and products are each at their lowest found, and apart, from runs that aren't among those timed here. For a metal complex that any cycle doses, a whole silane, H2, O2, O3 and N2O, that is only among the forms in which it lands from the gas. Atoms count as bonded within 1.22 times the sum of their covalent radii plus 0.1 Å, and hollows of different stacking aren't told apart.", "search": "The learned potential PET-MAD began 18 scans and 40 guesses with the bonds half made, and refined the lowest, which it also tried at 24 other places. Another learned potential climbed from 32 copies of the lowest tops. DFT tried 3 of the lowest paths, and a lower one may exist. Moves between sites and conformers are taken to be faster than the step. One calculator jumped between all these structures, which is the likely cause of any warning on its trajectory's energy.", "known_errors": ["Against 15 barriers of small molecules on Ru, Rh, Ir and NiAl, derived from measurements (three are those of functionals that match molecular beams, one of them RPBE), the mean absolute error was 0.41 eV (46% of the mean size) in rev-vdW-DF2, 0.50 (55%) in r²SCAN+rVV10, 0.35 (39%) in optB88-vdW and 0.16 (18%) in RPBE. On average rev-vdW-DF2 put the 7 from the gas 0.56 eV (77%) too low, the 5 splittings on the surface 0.29 eV (31%) too low and the 3 recombinations 0.28 eV (22%) too high. In rev-vdW-DF2, 29 differences between them of over 0.2 eV (0.87 on average) were 58% off, and 86% had the right sign. So rev-vdW-DF2 missed our pass mark (0.2 eV and 25%, with differences under 50% off and 85% right in sign). RPBE met it. Trends between faces are barely tested. No measured case had a halogen, a precursor or a large ligand, or was on Mo or a silicide.", "In all 26 whole reactions that were checked against tabulated enthalpies (of metal halides, carbonyls and RuO₄), all four methods put the way from the gaseous precursor to the film too far uphill, by a mean 1.6 to 1.9 eV a molecule (47% to 57% of the mean size). Their spread doesn't show this error, and how it's shared among the steps is unknown.", "A random 162 steps were searched again on PET-MAD alone, about three times as hard and from another seed. In rev-vdW-DF2 its top was over 0.1 eV lower (about 14% of a typical barrier) in 24, and that much higher in 11. Only 10 of the lower ones were converged saddles that lead to the products, and those were at most 0.5 eV lower.", "As a test of the program alone, VASP made r²SCAN+rVV10 single points on the same structures for 1099 steps of smaller fragments without spin. Its barriers differed from our DFT code's by a mean 0.004 eV (0.6% of their mean size), and by at most 0.03."], "outcome": "The top is a saddle that was converged on DFT's forces, with a negative curvature along its mode. DFT relaxations from its two sides gave the structures before and after it. Those could stop at 0.05 eV/Å, so either may be a shelf and no true minimum.", "top_above_the_reactants_eV": {"rev-vdW-DF2": 0.4, "r²SCAN+rVV10": 0.36, "optB88-vdW": 0.39, "RPBE": 0.51, "range": "0.15 eV, 36% of their mean size (0.04 eV without RPBE)"}, "reaction_energy_eV": {"rev-vdW-DF2": -0.1, "r²SCAN+rVV10": -0.16, "optB88-vdW": -0.13, "RPBE": -0.12, "range": "0.06 eV, 47% of their mean size (0.06 eV without RPBE)", "signs": "agree"}, "rates": {"about": "By transition-state theory, at kT/h over the highest in free energy of the top and the two sides, with no tunnelling, diffusion or count of equivalent paths. Where two fragments meet, a constant is per site, and is to be multiplied by both coverages. The adsorbate's atoms vibrate harmonically on a rigid slab, with imaginary modes and those under 50 cm⁻¹ raised to that, which understates the entropy of what is loosely bound.", "°C": [200, 300, 400], "forward": {"rev-vdW-DF2_zero_point_change_to_the_top_eV": -0.02, "rev-vdW-DF2_prefactor_over_the_top_at_300_°C_per_s": "1.3e+13", "log10_rate_constant_per_s": {"rev-vdW-DF2": [9.0, 9.8, 10.3], "r²SCAN+rVV10": [9.5, 10.1, 10.6], "optB88-vdW": [9.1, 9.9, 10.4], "RPBE": [7.9, 8.8, 9.5], "range": [1.6, 1.3, 1.1], "range_without_RPBE": [0.5, 0.3, 0.3]}}, "backward": {"rev-vdW-DF2_zero_point_change_to_the_top_eV": -0.1, "rev-vdW-DF2_prefactor_over_the_top_at_300_°C_per_s": "2.3e+12", "log10_rate_constant_per_s": {"rev-vdW-DF2": [8.1, 8.9, 9.4], "r²SCAN+rVV10": [7.9, 8.7, 9.3], "optB88-vdW": [7.9, 8.7, 9.3], "RPBE": [6.7, 7.7, 8.4], "range": [1.4, 1.2, 1.0], "range_without_RPBE": [0.2, 0.2, 0.1]}}}, "in_rev-vdW-DF2": {"apart": {"Al(N(CH3)2)2*": "Al to 1 Al and 2 Ru; N to 1 Ru", "RuCl4*": "Ru to 1 Al; Cl to 1 Ru (×4)", "Al(N(CH3)2)2Cl*": "Al to 1 Al and 2 Ru; N to 1 Ru (×2)", "RuCl3*": "Ru to 2 Al and 2 Ru; Cl to 1 Ru; Cl to 2 Ru (×2)"}, "along_the_path": {"before": {"eV_against_the_top_on_the_structures_mesh": -0.01, "parting_Ru20–Cl24_Å": 2.44, "forming_Al1–Cl24_Å": 3.03, "bonded": "Al to 1 Al and 2 Ru; N to 1 Ru; Ru to 2 Al and 2 Ru; Cl to 1 Al and 1 Ru (×2); Cl to 1 Ru (×2)"}, "top": {"eV_against_the_top_on_the_structures_mesh": 0.0, "parting_Ru20–Cl24_Å": 2.55, "forming_Al1–Cl24_Å": 2.69, "bonded": "Al to 1 Al and 2 Ru; N to 1 Ru; Ru to 2 Al and 2 Ru; Cl to 1 Al and 1 Ru; Cl to 1 Ru (×3)"}, "after": {"eV_against_the_top_on_the_structures_mesh": -0.48, "parting_Ru20–Cl24_Å": 3.63, "forming_Al1–Cl24_Å": 2.21, "bonded": "Al to 1 Al and 2 Ru; H to 1 Ru; N to 1 Ru; Ru to 2 Al and 2 Ru; Cl to 1 Ru (×2); Cl to 2 Ru (×2)"}}, "at_the_top": {"bonds_to_the_slab_Å": {"Al1–Ru(s)": [2.51, 2.58], "Al1–Al(s)": [2.67], "N15–Ru(s)": [2.32], "Ru20–Al(s)": [2.56, 2.6], "Ru20–Ru(s)": [2.86, 2.94], "Cl21–Al(s)": [2.56], "Cl21–Ru(s)": [2.56], "Cl22–Ru(s)": [2.43], "Cl23–Ru(s)": [2.42], "Cl24–Ru(s)": [2.59]}, "own_bonds_Å": {"C2–H4": 1.17, "Al1–N6": 1.87, "C2–N6": 1.43, "N6–C7": 1.44, "C7–H8": 1.16, "Al1–N15": 1.89, "C11–N15": 1.48, "N15–C16": 1.48, "Ru20–Cl21": 2.43, "Ru20–Cl22": 2.35, "Ru20–Cl23": 2.34, "Al1–Cl24": 2.69, "Ru20–Cl24": 2.55}, "bader_charge_e": -1.25, "bader_charges_e": {"Al1": 2.06, "C2": 0.35, "N6": -1.34, "C7": 0.34, "C11": 0.32, "N15": -1.29, "C16": 0.3, "Ru20": 0.07, "Cl21": -0.55, "Cl22": -0.47, "Cl23": -0.46, "Cl24": -0.6}, "work_function_eV": {"clean": 4.91, "with_it": 4.48}, "d_band_centre_of_the_bonded_atoms_when_clean_eV": -0.83, "largest_move_of_a_slab_atom_Å": 0.22, "wavenumbers_cm-1": "30i 49 56 70 76 87 100 122 127 138 141 152 161 162 169 178 180 183 196 198 220 227 230 272 273 286 293 307 312 332 365 380 407 433 552 610 918 936 991 1008 1049 1058 1073 1102 1122 1139 1199 1205 1297 1321 1328 1362 1384 1407 1411 1415 1426 1430 1445 1450 2157 2288 2869 2879 2922 2930 2932 2942 2984 3012 3036 3062", "structure_Å": "Al1 0.00 0.00 2.08; C2 2.49 -1.05 2.95; H3 2.81 0.00 2.94; H4 2.91 -1.51 1.95; H5 3.03 -1.60 3.74; N6 1.08 -1.19 3.04; C7 0.70 -2.58 3.13; H8 0.83 -3.11 2.11; H9 -0.34 -2.72 3.43; H10 1.35 -3.13 3.83; C11 -2.51 -1.14 3.15; H12 -3.60 -1.11 2.95; H13 -2.36 -1.07 4.24; H14 -2.14 -2.11 2.79; N15 -1.85 -0.02 2.45; C16 -2.46 1.22 2.96; H17 -1.97 2.11 2.55; H18 -3.53 1.27 2.71; H19 -2.36 1.27 4.07; Ru20 2.03 4.73 2.02; Cl21 3.32 6.78 2.19; Cl22 0.12 6.04 2.41; Cl23 3.96 3.44 2.41; Cl24 0.81 2.54 2.47; Al(s) 0.80 -1.25 -0.14; Ru(s) 0.88 1.36 0.16; Ru(s) -1.69 -0.39 0.17; Al(s) 0.85 3.93 -0.11; Al(s) 3.22 5.65 -0.10; Ru(s) 0.68 6.47 0.08; Ru(s) 3.37 3.11 0.08; Ru(s) 3.21 8.22 0.08"}}, "notes": ["Whatever has over nine atoms other than H is in a wider cell than the rest. Each energy is taken against its own cell's clean slab."], "run_times": ["a search for a fragment's poses with the learned potential PET-MAD (131 atoms): 1,427 s on 16 vCPUs (Intel Xeon).", "a search for a step's saddles with the learned potential PET-MAD (136 atoms): 1,468 s on 16 vCPUs (Intel Xeon).", "rev-vdW-DF2 search for a saddle and its ends in our DFT code, with the learned potential PET-MAD choosing the steps, 2 runs (136 atoms): 1,827 to 2,027 s each on 16 vCPUs (Intel Xeon).", "rev-vdW-DF2 relaxation of a slab in our DFT code (112 atoms): 59 s on 16 vCPUs (Intel Xeon).", "rev-vdW-DF2 single point on a slab in our DFT code, with a search for lower electronic states, 3 runs (112 to 136 atoms): 43 to 1,091 s each on 16 vCPUs (AMD EPYC, Intel Xeon).", "r²SCAN+rVV10 single point on a slab in our DFT code, with a search for lower electronic states, 2 runs (112 to 136 atoms): 177 to 758 s each on 16 vCPUs (AMD EPYC, Intel Xeon).", "optB88-vdW single point on a slab in our DFT code, with a search for lower electronic states, 2 runs (112 to 136 atoms): 259 to 302 s each on 16 vCPUs (Intel Xeon).", "RPBE single point on a slab in our DFT code, with a search for lower electronic states, 2 runs (112 to 136 atoms): 69 to 141 s each on 16 vCPUs (AMD EPYC, Intel Xeon).", "searches for saddles and their ends with a learned potential, and not DFT (136 atoms): 24 s on one shared H100.", "rev-vdW-DF2 force constants of an adsorbate by finite differences in our DFT code, 4 runs (136 atoms): 1,002 to 2,964 s each on 16 vCPUs (AMD EPYC, Intel Xeon)."]}